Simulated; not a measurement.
{"formula": "K2Li2SnTe4", "space_group": "Fmm2", "property": "orbital make-up of the electronic states", "method": {"name": "r²SCAN+rVV10, with Löwdin's projections of the states", "program": "our DFT code", "known_error": "In our tests on 61 crystals, our DFT code and VASP agreed within 0.05 eV on a centre and 1 point on a share nine times in ten, but another choice of orbitals often changes a share by 10 to 60% of itself, and typically moves a centre by 0.1 eV, or by 0.3 for an early metal's d and 0.7 for a metal's p."}, "notes": ["Our DFT code projects the states on free atoms' orbitals, made orthogonal by Löwdin's method, and our own script averages over energy, so counts and shares are approximate.", "A shell's centre is the mean energy of the middle 80% of its filled states, over all its element's atoms, and its marks are the means around their 10% and 90% points. Its count includes its share of the bonds, so a formally empty shell has one too.", "Energies are from the valence-band top, and states are counted down to −17 eV. A shell may have gaps between its marks, so its centre is a mean and needn't be a level. Weight in a distant band can pull a mark far out, and the centre too.", "The shares of the highest filled and the lowest empty state are means over any states that are degenerate with them. Those within 0.3 eV can differ, since a flatter band nearby can outweigh that state.", "The rest of the states lies in shells that aren't named, such as most elements' outer s, or in no orbital, as between the atoms. Most metals' empty p shells aren't projected on, so their neighbours' counts and shares take in part of that weight.", "These states are calculated without spin–orbit coupling, which would split Sn 5p and Te 5p.", "The remaining notes are on the crystal's structure and ground state.", "The gap in r²SCAN+rVV10 is typically 20 to 30% too narrow, by our tests.", "With spin–orbit coupling a gap in r²SCAN+rVV10 is usually too narrow, so it needn't be nearer the real one than the gap without."], "structure": {"cell": {"a": 12.287, "b": 12.283, "c": 7.443}, "sites": [["K", "8b", 0.25, 0.25, 0], ["Li", "8d", 0.116, 0, 0.1035], ["Sn", "4a", 0, 0, 0.519], ["Te", "8c", 0, 0.1711, 0.274], ["Te", "8d", 0.177, 0, 0.7474]], "relaxed_in": "r²SCAN+rVV10", "starting_structure": "a calculated one, made by putting other elements into a structure from the Materials Project or the Crystallography Open Database and relaxing it with the learned potential PET-OMat"}, "values": {"filled_shells": {"K 3p": {"electrons_per_atom": 6.0, "centre_eV": -13.84, "lower_mark_eV": -14.0, "upper_mark_eV": -13.8}, "Sn 5s": {"electrons_per_atom": 1.4, "centre_eV": -7.48, "lower_mark_eV": -11.1, "upper_mark_eV": -5.9}, "Sn 5p": {"electrons_per_atom": 2.3, "centre_eV": null, "lower_mark_eV": null, "upper_mark_eV": -1.6}, "Te 5s": {"electrons_per_atom": 1.8, "centre_eV": -10.15, "lower_mark_eV": -11.0, "upper_mark_eV": -7.4}, "Te 5p": {"electrons_per_atom": 4.8, "centre_eV": -1.43, "lower_mark_eV": -3.3, "upper_mark_eV": -0.4}}, "shares_within_0.3_eV_of_the_valence_band_top_percent": {"Te 5p": 96, "Sn 5p": 1, "the rest": 2}, "shares_within_0.3_eV_of_the_conduction_band_bottom_percent": {"Te 5p": 57, "Sn 5s": 32, "Te 5s": 1, "the rest": 9}, "shares_of_the_highest_filled_state_percent": {"Te 5p": 98, "Sn 5p": 1, "the rest": 2}, "shares_of_the_lowest_empty_state_percent": {"Te 5p": 53, "Sn 5s": 35, "Te 5s": 1, "the rest": 11}}, "ground_state": {"method": "r²SCAN+rVV10", "program": "our DFT code", "energy_above_hull_meV_per_atom": 7, "magnetic_order": "none"}, "notes_on_the_results": {"notes": ["Part of Sn 5p lies far down, among the s bands, which pull its lower mark down to −10.2 eV, and can pull its centre too, which comes out at −3.94 eV, so neither is given as a value.", "The highest energy at which K 3p holds most of the states is −13.73 eV, and the next band begins 2.40 eV above that."]}, "run_times": {"this_property": ["Our DFT code, r²SCAN+rVV10 single point with density of states (9 atoms, 5×5×5 k-mesh, 10×10×10 k-mesh for the density of states): 61 s on 16 vCPUs (Intel Xeon)."]}}